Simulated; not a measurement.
{"reaction": "Bi(NH2)3 → Bi(NH2)2 + NH2", "what": "Loss of NH2 from triamidobismuth as a radical, in the gas", "ligands": {"NH2": "amido"}, "about": "Each species is calculated as one uncharged molecule in vacuum, in its lowest form found, whatever its form in a real solid, liquid or vapour. Molecules are chosen to fill series, and some have never been made.", "series": ["Loss of NH2 from M(NH2)3 as a radical, in the gas", "Loss of X from BiX3 as a radical, in the gas", "Loss of NH2 from Bi(NH2)Z2 as a radical, in the gas"], "method": {"program": "The DFT code, in Gaussian basis sets, with all electrons and scalar relativity (X2C).", "structures": "Shapes, conformers and spins were searched with the learned potential OrbMol-v2. The lowest few of each spin were then relaxed in PBE0-D3(BJ), which also gave the harmonic vibrations. That used x2c-TZVPPall on C and H, and the energies' basis on other atoms.", "energies": "Single points on those structures, each with a search for lower electronic states, in x2c-TZVPPall (quadruple zeta from K on) with added diffuse functions, and with no counterpoise correction. Open shells are unrestricted, and so is a singlet where that lowers it. Each species has the spin that is lowest in ωB97M-V, which is the main method. ωB97M(2) is a double hybrid.", "CCSD(T)": "On restricted Hartree–Fock orbitals, in x2c-TZVPPall, plus MP2's change on going to x2c-QZVPPall with added diffuse functions. Hf to Hg instead have cc-pwCVTZ-PP and cc-pwCVQZ-PP, with core potentials. The valence is correlated, with any shells just under it, and the rest is frozen. It isn't extrapolated to a complete basis.", "thermal_terms": "An ideal gas at 1 bar, of rigid rotors with PBE0-D3(BJ)'s unscaled harmonic vibrations. The entropy of modes under about 100 cm⁻¹ is damped by Grimme's formula. Only one conformer counts, so entropies and free energies of floppy molecules are rough. All the methods share these terms, and the spin–orbit shift.", "charges_and_bond_orders": "Intrinsic charges and spin populations come from the DFT code's own form of intrinsic atomic orbitals, and bond orders are Wiberg–Mayer indices in similar orbitals.", "spin_orbit_coupling": "Its shift is that of self-consistent two-component PBE0, in a triple-zeta basis with spin–orbit core potentials on heavy atoms. A light degenerate radical has its first-order lowering instead, and a free F, Cl or Br atom has its hydride's shift plus that lowering (an atom's from the DFT code's built-in PBE atom)."}, "check_against_measurements": "This reaction counts as unchecked, as the check had too few cases like it. On 36 measured main-group bond enthalpies (nearly all to H, halogens or alkyls, and none of them to Ga or In), ωB97M-V is off by a mean of 10 kJ/mol (3.1%), and passes the marks that were set beforehand.", "check_of_the_search": "Of 139 random reactions that were searched again, with 2.5 times the effort and other random starts, 0 of 263 species and 2 of 32 saddles came out over 4 kJ/mol lower. The largest fall in a barrier was 41 kJ/mol (13%). The reaction enthalpies moved by a mean of 0.1 kJ/mol (0.04%). That leaves out 1 whose repeat hadn't ended.", "products_less_reactants": {"enthalpy_at_298_K_kJ_per_mol": {"ωB97M-V": 243.2, "PBE0-D3(BJ)": 238.9, "r²SCAN-D4": 231.9, "ωB97M(2)": 250.4, "CCSD(T)": 245.2}, "agreement": "The 5 values agree on its sign. They span 19 kJ/mol, or 8% of ωB97M-V's.", "its_parts_kJ_per_mol": {"ωB97M-V electronic energy": 268.2, "spin–orbit shift": -11.7, "PBE0-D3(BJ) zero-point energy": -17.8, "heating to 298 K": 4.5}, "PBE0-D3(BJ)_entropy_at_298_K_J_per_mol_K": 165, "ωB97M-V_Gibbs_energy_at_1_bar_kJ_per_mol": {"298 K": 194, "500 K": 160, "700 K": 128}, "D3(BJ)_dispersion's_part_of_PBE0's_value_kJ_per_mol": 6.4}, "the_broken_bond_in_PBE0-D3(BJ)": {"ligand": "NH2", "distances_Å": {"Bi–N": 2.132}, "bond_order": 0.87, "relaxed_force_constant_N_per_m": 219, "ligand's_intrinsic_charge_e": -0.38, "ligand's_Bader_charge_e": -0.48, "electronic_energy_to_part_the_unrelaxed_fragments_kJ_per_mol": 267, "their_relaxation_afterwards_kJ_per_mol": {"the rest": -3, "the ligand": -1}}, "ceilings_on_the_rate": {"method": "A rough ceiling, as no path was searched: the equilibrium constant, times the rate at which the two products would rejoin if every collision of hard spheres 5 Å across did so, and at most kT/h. A barrier to rejoining, a change of spin or the need to line up makes the real rate lower, perhaps by powers of ten. It's the forward rate alone, in the high-pressure limit, so a small molecule at a reactor's pressure can be far slower, and a surface far faster. The rates aren't checked against measurements, and an error of 10 kJ/mol changes one 8-fold at 300 °C. The methods share their entropies, whose error can be tenfold too, and isn't in the spread.", "200 °C": {"log10_of_the_rate_per_s": {"ωB97M-V": -8.2, "PBE0-D3(BJ)": -7.7, "r²SCAN-D4": -7.0, "ωB97M(2)": -9.0, "CCSD(T)": -8.4}, "spread_across_methods_in_powers_of_ten": 2.0, "in_ωB97M-V": {"set_by": "the products' parting", "ΔH_kJ_per_mol": 242, "log10_of_the_prefactor_of_exp(−ΔH/RT)_per_s": 18.6}}, "300 °C": {"log10_of_the_rate_per_s": {"ωB97M-V": -3.6, "PBE0-D3(BJ)": -3.2, "r²SCAN-D4": -2.5, "ωB97M(2)": -4.2, "CCSD(T)": -3.8}, "spread_across_methods_in_powers_of_ten": 1.7, "in_ωB97M-V": {"set_by": "the products' parting", "ΔH_kJ_per_mol": 242, "log10_of_the_prefactor_of_exp(−ΔH/RT)_per_s": 18.4}}, "400 °C": {"log10_of_the_rate_per_s": {"ωB97M-V": -0.3, "PBE0-D3(BJ)": 0.0, "r²SCAN-D4": 0.5, "ωB97M(2)": -0.9, "CCSD(T)": -0.5}, "spread_across_methods_in_powers_of_ten": 1.4, "in_ωB97M-V": {"set_by": "the products' parting", "ΔH_kJ_per_mol": 240, "log10_of_the_prefactor_of_exp(−ΔH/RT)_per_s": 18.3}}}, "species": [{"species": "Bi(NH2)3", "name": "triamidobismuth", "formula": "H6BiN3", "spin": "singlet", "starts_relaxed": {"by the learned potential": 32, "by DFT, until clearly higher": 4}, "in_PBE0-D3(BJ)": {"bonds_to_the_centre": [{"ligand": "NH2", "count": 3, "distances_Å": {"Bi–N": 2.132}, "bond_order": 0.87, "relaxed_force_constant_N_per_m": 219, "ligand's_intrinsic_charge_e": -0.38}], "angles_degrees": {"N–Bi–N": [91]}, "centre's_charge_e": {"intrinsic": 1.13, "Bader": 1.44}, "dipole_moment_D": 2.82, "highest_filled_level_eV": -6.39, "orbital_gap_eV": 5.81, "zero_point_energy_kJ_per_mol": 198.4, "entropy_at_298_K_J_per_mol_K": 359, "strongest_harmonic_infrared_bands_[cm⁻¹,km/mol]": [[512, 170], [541, 57], [661, 95], [674, 81], [1546, 60]], "atoms_Å": "Bi 0.000 0.000 0.000; N 1.241 -1.566 -0.745; H 0.758 -2.155 -1.413; H 1.485 -2.150 0.049; N 0.514 -0.505 2.007; H -0.283 -0.465 2.631; H 1.181 0.193 2.324; N 1.624 1.379 -0.100; H 2.356 0.932 -0.644; H 1.373 2.235 -0.580"}}, {"species": "Bi(NH2)2", "name": "diamidobismuth", "formula": "H4BiN2", "spin": "doublet", "⟨S²⟩_in_ωB97M-V": 0.753, "starts_relaxed": {"by the learned potential": 32, "by DFT, until clearly higher": 4}, "in_PBE0-D3(BJ)": {"bonds_to_the_centre": [{"ligand": "NH2", "count": 2, "distances_Å": {"Bi–N": 2.133}, "bond_order": 0.96, "relaxed_force_constant_N_per_m": 208, "ligand's_intrinsic_charge_e": -0.35}], "angles_degrees": {"N–Bi–N": [87]}, "centre's_charge_e": {"intrinsic": 0.7, "Bader": 0.93}, "centre's_intrinsic_spin_population": 0.9, "dipole_moment_D": 1.4, "highest_filled_level_eV": -4.89, "orbital_gap_eV": 2.83, "zero_point_energy_kJ_per_mol": 130.1, "entropy_at_298_K_J_per_mol_K": 330, "strongest_harmonic_infrared_bands_[cm⁻¹,km/mol]": [[495, 116], [526, 109], [612, 61], [626, 36], [1533, 38]], "atoms_Å": "Bi 0.000 0.000 0.000; N -1.644 -1.010 -0.910; H -1.862 -0.653 -1.832; H -1.437 -1.998 -1.004; N -0.117 -1.439 1.571; H 0.512 -1.234 2.337; H -1.058 -1.470 1.947"}}, {"species": "NH2", "name": "aminyl radical", "formula": "H2N", "smiles": "[NH2]", "spin": "doublet", "⟨S²⟩_in_ωB97M-V": 0.753}], "run_times": ["search over shapes, conformers and spins, with the learned potential OrbMol-v2, 3 runs (3 to 10 atoms): 13 to 56 s each on 4 vCPUs (AMD EPYC).", "PBE0-D3(BJ) relaxations and vibrations, in the DFT code, 3 runs (3 to 10 atoms): 11 to 551 s each on 4 vCPUs (AMD EPYC).", "single points in four functionals, with PBE0's charges and bond orders, in the DFT code, 3 runs (3 to 10 atoms): 13 to 65 s each on 4 vCPUs (AMD EPYC).", "PBE0 single points without and with spin–orbit coupling, in the DFT code, 3 runs (3 to 10 atoms): 6 to 19 s each on 4 vCPUs (AMD EPYC).", "CCSD(T) in a triple-zeta basis, and MP2 in a quadruple-zeta one, in the DFT code (10 atoms): 37 s on 16 vCPUs (AMD EPYC).", "CCSD(T) in a triple-zeta basis, and MP2 in a quadruple-zeta one, in the DFT code (7 atoms): 58 s on 8 vCPUs (AMD EPYC).", "CCSD(T) in a triple-zeta basis, and MP2 in a quadruple-zeta one, in the DFT code (3 atoms): 6 s on 4 vCPUs (AMD EPYC).", "PBE0-D3(BJ) single points of the two unrelaxed fragments, in the DFT code (7 atoms): 8 s on 4 vCPUs (AMD EPYC)."]}